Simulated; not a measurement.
{"formula": "WRu3", "space_group": "P6_3/mmc", "property": "Mössbauer parameters", "of": {"nucleus": "99Ru"}, "method": {"name": "r²SCAN", "program": "dft", "known_error": "In our tests its isomer shifts missed 11 measured ones by 0.06 mm/s on average, of a range of 1.9."}, "notes": ["The parameters are for atoms at rest. Velocities are for the γ ray of 89.4 keV. The coupling is eQVzz, for the excited level's tabulated quadrupole moment Q of +231 mb (Stone, IAEA, INDC(NDS)-0833, 2021).", "The isomer shift is against Ru metal, from the density at the nucleus by a straight line that is fitted to the measured shifts of 11 sites. Four of those are complex ions, which we calculated in salts of our own choice. We haven't compared this nucleus's calculated couplings with measured ones.", "Spin–orbit coupling is left out, which can move the gradients at and beside W. In our tests it moved some heavy elements' by next to nothing, and Bi's in Bi₂Se₃ by over half."], "structure": {"cell": {"a": 5.468, "c": 4.338}, "sites": [["W", "2c", "1/3", "2/3", 0.25], ["Ru", "6h", 0.8333, 0.6666, 0.25]], "relaxed_in": "r²SCAN", "starting_structure": "a calculated one from the Materials Project"}, "values": {"sites": {"Ru": {"isomer_shift_mm_per_s": 0.04, "quadrupole_coupling_mm_per_s": -0.18, "Vzz_1e21_V_per_m2": -2.33, "asymmetry": 0.41, "Vzz_axis": "along c"}}}, "ground_state": {"method": "r²SCAN", "program": "dft", "energy_above_hull_meV_per_atom": 0, "magnetic_order": "none"}, "notes_on_the_results": {"notes": ["By Löwdin's projections, Ru's d orbitals hold 7.24 electrons, and dxy + dx²−y² − (dxz + dyz)/2 − dz² is +0.01, with z along the axis of Vzz. These counts move charge from anions to cations, so they compare only between sites with like neighbours, and to about 0.03 electron. A positive imbalance makes Vzz more positive, but uneven p orbitals, which aren't counted, often outweigh it."]}, "run_times": {"this_property": ["r²SCAN single point with electric field gradients (8 atoms, 4,275 k-points): 10 s on 16 vCPUs (AMD EPYC).", "r²SCAN single point with electric field gradients (8 atoms, 2,160 k-points): 17 s on 4 vCPUs (AMD EPYC).", "r²SCAN single point (8 atoms, 972 k-points): 12 s on 4 vCPUs (AMD EPYC).", "Together these used 4.6 vCPU-minutes."]}}